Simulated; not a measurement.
{"formula": "CaCoZnGa2", "space_group": "P4/mmm", "property": "orbital make-up of the electronic states", "method": {"name": "r²SCAN, with Löwdin's projections of the states", "program": "our DFT code", "known_error": "In our tests on 61 crystals, our DFT code and VASP agreed within 0.05 eV on a centre and 1 point on a share nine times in ten, but another choice of orbitals often changes a share by 10 to 60% of itself, and typically moves a centre by 0.1 eV, or by 0.3 for an early metal's d and 0.7 for a metal's p."}, "notes": ["Our DFT code projects the states on free atoms' orbitals, made orthogonal by Löwdin's method, and our own script averages over energy, so counts and shares are approximate.", "A shell's centre is the mean energy of the middle 80% of its filled states, over all its element's atoms, and its marks are the means around their 10% and 90% points. Its count includes its share of the bonds, so a formally empty shell has one too.", "In our tests against measurement (in arXiv:1505.05245 and arXiv:2007.11150), r²SCAN put the d states of Zn and Cd 1.6 to 3.2 eV too high.", "Energies are from the Fermi level, and states are counted down to −12 eV, or −17 for Zn 3d, Ga 4s and Ga 4p. A shell may have gaps between its marks, so its centre is a mean and needn't be a level. Weight in a distant band can pull a mark far out, and the centre too.", "Densities of states are of both spins, and are converged to about 5%, except beside narrow peaks and in dips. Those at the Fermi level are averaged over about 0.1 eV, so beside a steep edge they take in its tail.", "The rest of the states lies in shells that aren't named, such as most elements' outer s, or in no orbital, as between the atoms. Most metals' empty p shells aren't projected on, so their neighbours' counts and shares take in part of that weight.", "The empty d shell of Ca is projected on for the shares, and not for the counts.", "The d shell of Ca is wide enough to take in part of the neighbours' states, so its weight at the Fermi level can be too high.", "The remaining notes are on the crystal's structure and ground state.", "r²SCAN puts the magnetic metals Cr, Fe and Co too low in energy beside many of their compounds, so one that has been made can seem unstable, most of all where that element is among its competing phases.", "r²SCAN can give a metal moments that are too large, or that the real one lacks, and can choose the wrong order."], "values": {"filled_shells": {"Co 3d": {"electrons_per_atom": 8.0, "centre_eV": -2.26, "lower_mark_eV": -3.6, "upper_mark_eV": -1.0}, "Zn 3d": {"electrons_per_atom": 10.0, "centre_eV": -7.33, "lower_mark_eV": -7.5, "upper_mark_eV": -7.1}, "Ga 4s": {"electrons_per_atom": 1.4, "centre_eV": -6.43, "lower_mark_eV": -8.8, "upper_mark_eV": -3.5}, "Ga 4p": {"electrons_per_atom": 2.6, "centre_eV": -2.89, "lower_mark_eV": -6.7, "upper_mark_eV": -0.7}}, "states_at_the_fermi_level_per_eV_per_atom": 0.26, "mean_states_per_eV_per_atom_in_ranges_from_the_fermi_level": {"−1.5 to 0 eV": 0.45, "−0.3 to 0 eV": 0.31, "0 to 0.3 eV": 0.25, "0 to 1.5 eV": 0.42}, "shares_at_the_fermi_level_percent": {"Ga 4p": 34, "Ca 3d": 27, "Co 3d": 24, "Ga 4s": 4, "the rest": 11}, "states_at_the_fermi_level_per_eV_per_atom_of_its_element": {"Ca 3d": 0.35, "Co 3d": 0.31, "Zn 3d": 0.006, "Ga 4s": 0.023, "Ga 4p": 0.22}}, "structure": {"cell": {"a": 4.515, "c": 4.615}, "sites": [["Ca", "1a", 0, 0, 0], ["Co", "1d", 0.5, 0.5, 0.5], ["Zn", "1c", 0.5, 0.5, 0], ["Ga", "2e", 0, 0.5, 0.5]], "relaxed_in": "r²SCAN", "starting_structure": "a calculated one from the Alexandria database"}, "ground_state": {"method": "r²SCAN", "program": "our DFT code", "energy_above_hull_meV_per_atom": 127, "magnetic_order": "ferromagnetic"}, "notes_on_the_results": {"notes": ["Within 1.5 eV of the Fermi level the density of states, per eV and atom and averaged over about 0.1 eV, is highest (0.69) at the lower end of that range. Within 1.5 eV of the Fermi level it is lowest (0.24) at +0.10 eV."]}, "run_times": {"this_property": ["Our DFT code, r²SCAN single point with density of states, 2 runs (5 atoms, 8×8×8 k-mesh, 3,150-point k-mesh for the density of states, spin-polarised): 34 to 44 s each on 16 vCPUs (Intel Xeon).", "Of these, the runs added for the analysis of the shells (methods run: r²SCAN) used 12 vCPU-minutes.", "Of these, the runs added for the analysis of the Fermi level (methods run: r²SCAN) used 9.1 vCPU-minutes.", "A calculation may also rest on runs that weren't added for it."]}}